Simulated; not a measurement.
{"formula": "CdSn2S2Br2", "space_group": "C2/m", "property": "effective masses", "method": {"name": "r²SCAN+rVV10 without spin–orbit coupling or phonons, as the bare bands' conductivity masses, averaged over each edge's carriers at 300 K", "program": "The DFT code and BoltzTraP2 26.3.1", "known_error": "In our tests against HSE06 with spin–orbit coupling, r²SCAN's mean masses were 8% off for the electrons of 12 semiconductors and 13% off for the holes of nine, which were mostly too light."}, "notes": ["A carrier's mass is the harmonic mean over directions.", "The distance to the next band is the least at one k-point, among the states within 0.1 eV of the edge.", "Spin–orbit coupling on its heavy atoms can change the masses markedly.", "Coordinates of k are in the reciprocal axes of the conventional cell.", "The remaining notes are on the crystal's structure and ground state.", "The gap in r²SCAN+rVV10 is typically 20 to 30% too narrow, by our tests."], "values": {"electron_mass_mₑ": 0.5, "electron_masses_by_direction_mₑ": {"along b": 0.41, "at 6° from a": 0.48, "at 6° from the normal to the ab plane": 0.67}, "electron_mass_within_layers_mₑ": 0.5, "electron_density_of_states_mass_mₑ": 0.79, "effective_density_of_conduction_states_at_300_K_per_cm3": 1.8e+19, "conduction_bottom_at": "near k = (0, 0.33, 0)", "distance_to_the_next_conduction_band_eV": 1.04, "hole_mass_mₑ": 1.5, "hole_masses_by_direction_mₑ": {"at 13° from a": 1.0, "along b": 1.4, "at 13° from the normal to the ab plane": 2.9}, "hole_mass_within_layers_mₑ": 1.6, "hole_density_of_states_mass_mₑ": 3.9, "effective_density_of_valence_states_at_300_K_per_cm3": 1.9e+20, "valence_top_at": "near k = (0.52, 0, 0.1)", "distance_to_the_next_valence_band_eV": 0.44}, "structure": {"cell": {"a": 14.024, "b": 4.037, "c": 8.138, "beta": 121.26}, "sites": [["Cd", "2a", 0, 0, 0], ["Sn", "4i", 0.1511, 0, 0.5586], ["S", "4i", 0.2042, 0, 0.291], ["Br", "4i", 0.4533, 0, 0.1917]], "relaxed_in": "r²SCAN+rVV10", "starting_structure": "a calculated one from the Alexandria database"}, "ground_state": {"method": "r²SCAN+rVV10", "program": "dft", "energy_above_hull_meV_per_atom": 26, "magnetic_order": "none"}, "run_times": {"this_property": ["r²SCAN+rVV10 single point with band energies, 2 runs (7 atoms, 48 k-points): 7 s (bands at 2 k-points) and 12 s (bands at 85 k-points) on 4 vCPUs (Intel Xeon).", "r²SCAN+rVV10 single point with band energies, 4 runs (7 atoms, 48 k-points): from 7 s (bands at 272 k-points) to 9 s (bands at 320 k-points) on 16 vCPUs (Intel Xeon), summing to 33 s.", "BoltzTraP2, band interpolation and Boltzmann transport (7 atoms, 3 bands, 612 irreducible k-points): 5 s on 4 vCPUs (Intel Xeon).", "Together these used 10 vCPU-minutes."]}}